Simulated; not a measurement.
{"property": "formation energy and charge levels of a defect in a 2D semiconductor or insulator", "host": "monolayer h-BN (honeycomb)", "formula": "BN", "defect": "C on a site of B beside P on a site of N", "symbol": "C_B–P_N", "series": ["Atoms on a site of B, beside P on a site of N, in monolayer h-BN, with what is put in changing", "Monolayers with C on the site of a cation beside P on the site of an anion, with the host changing"], "method": "Plane-wave PAW DFT in our DFT code, on a free-standing monolayer that repeats only in its plane, with no symmetry and no vibrations. r²SCAN+rVV10 made 63 rough relaxations in a cell of 50 sites at one k-point, from different sites, remade bonds, random moves and net spins, and from the lowest neutral shapes among 120 relaxations in the learned potential PET-MAD and in another. r²SCAN+rVV10 relaxed the lowest few at each charge in the main cell of 162 sites at Γ, and HSE06, which has no dispersion here, relaxed the lowest few of those, and each charge's shape at the next. r²SCAN+rVV10 also tried HSE06's lowest. rev-vdW-DF2 relaxed only r²SCAN+rVV10's lowest, or failing that HSE06's. Each of these three functionals has its own lattice, which is held. Forces were brought under 0.025 eV/Å. The charges from −2 to +2 were tried. The screened hybrid is a single point on HSE06's structure. It is r²SCAN with a share of exact exchange that follows the sheet's calculated screening, from 18% at short range to 100% at long range. Spin–orbit coupling is only in the values that name it, which are single points with any moment along the normal. Each listed charge's lowest state in the main cell was tested by our DFT code's search for lower electronic states. A charged cell is corrected to a lone defect by our own form of the dielectric-slab correction (after Komsa and others, Phys. Rev. X 4, 031044), with r²SCAN+rVV10's static polarisabilities and the far atoms' potentials.", "lab_check_and_known_error": "This kind missed its lab check for levels, sites and ionisation energies, and passed it for the type of doping. The levels were measured by tunnelling in Mo and W dichalcogenides on substrates, while these sheets are free, and are themselves uncertain by 0.1 to 0.35 eV. With spin–orbit shifts added, HSE06's one-electron levels missed 21 measured depths by 0.30 eV on average (14% of the gap, against a mark of 10%), mostly by being shallower, and ordered 87% of clearly different pairs rightly. Its charge transition levels missed 12 by 0.29 eV (15%), the screened hybrid's by 0.27 (14%), and both ordered only 55% rightly. HSE06 had the measured type of doping in 24 of 26 cases, and the site, shape or spin in 10 of 14, some of them measured on thicker crystals, and two hosts' ionisation energies missed by 3% on average. Before doubtful measurements were set aside those were 25 of 29, 10 of 15 and, for three hosts, 6%. No formation energy was checked against a measurement. In r²SCAN+rVV10, and mostly in Mo and W dichalcogenides, a cell about twice as large moved formation energies and levels by 0.02 eV on average (under 1% of the mean energy or gap), though a shallow carrier's can move by 0.2. In that functional VASP repeated 49 formation energies to 0.02 eV on average (0.7% of their mean size), and 99 levels to under 0.01 eV (0.3% of the gap). In 59 cases from across this kind, a search with three times the starts found an HSE06 state that was over 0.1 eV lower (4% of a typical gap) at 10 of 195 charges, by up to 0.85 eV, though at none in a Mo or W dichalcogenide.", "definitions": "A defect counts as named while its guests stay near their sites and no other atom leaves its own by most of a bond. Other defects of the same atoms, such as swaps, weren't searched in full. Charge transition levels are thermodynamic, between the lowest shapes and spins found at each charge, and include the weakly screened energy of charging a sheet in vacuum. Of the band gaps, only the screened hybrid's and G₀W₀'s have that energy too, so a level just beyond another method's edge (a negative depth) can be inside a free sheet's gap. The screened hybrid's depths can be a few tenths of an eV too large, as its gap is mostly wider than G₀W₀'s and lacks spin–orbit coupling. A substrate or a dielectric would narrow the gap, and make donors and acceptors shallower. A carrier spreads over the cell if its mean weight on the outer half of the atoms is over 60% of that on all. A charge that is only such a carrier isn't counted, and a method that doesn't hold a charge has no value for its levels. A defect that is positive at mid-gap acts as a donor, and one that is negative as an acceptor, while a neutral one may still be a deep trap. There two charges are given where a level lies within 0.1 eV, and a neutral defect's spread carrier counts as given up. The screening length is 2π times the in-plane polarisability. One-electron levels are Kohn–Sham eigenvalues above that method's valence band, aligned by the far atoms with no charge correction. They're among the ten bands on either side of the last filled one, less those that spread over the cell. Without spin or spin–orbit coupling each holds two electrons. HSE06's solid reservoirs have r²SCAN+rVV10's cells, which are scaled to its own minimum unless they hold layers, chains or molecules. In a limit that is rich in one of the host's elements, the monolayer sets the other's, and no further compound is considered. A method in which the monolayer is unstable against its elements has no such limits. Heights count from the bent sheet, and nearest atoms are in Å from the defect's middle, with z along the normal. Moments are Hirshfeld's. A small v is a vacancy.", "notes": ["The bottom of this sheet's conduction band is a weakly bound state near the vacuum level, so depths from it are less sure.", "C_B–P_N(+1) bends or strains the whole cell, so its energy depends on the cell's size.", "C_B–P_N(-1) bends or strains the whole cell, so its energy depends on the cell's size.", "At the charge +2, r²SCAN+rVV10 didn't hold a further hole at the defect.", "At the charge -2, r²SCAN+rVV10 didn't hold a further electron at the defect.", "In HSE06 the charge -1 is stable over less than 0.15 eV, which is within the method's error."], "host_values": {"lattice_constants_Å": {"HSE06": [2.495], "r²SCAN+rVV10": [2.499], "rev-vdW-DF2": [2.509]}, "bonds_in_HSE06_Å": {"B–N": [1.44]}, "band_gap_eV": {"HSE06": 5.67, "screened hybrid": 7.72, "r²SCAN+rVV10": 5.21, "rev-vdW-DF2": 4.36, "r²SCAN+rVV10 with spin–orbit coupling": 5.21, "G₀W₀ from r²SCAN, on HSE06's structure": 7.34}, "valence_band_from_the_vacuum_eV": {"HSE06": -6.57, "screened hybrid": -7.85, "r²SCAN+rVV10": -6.04, "rev-vdW-DF2": -5.97, "r²SCAN+rVV10 with spin–orbit coupling": -6.04}, "static_screening_length_in_r²SCAN+rVV10_Å": 8.6, "formation_energy_eV_per_formula_unit": {"HSE06": -2.67, "r²SCAN+rVV10": -2.69, "rev-vdW-DF2": -2.55}}, "formation_energy_when_neutral_eV": {"caution": "Some of these results are doubtful; see the notes after them.", "from graphite, black P, α-B and N₂ gas": {"HSE06": 7.42, "r²SCAN+rVV10": 7.57, "rev-vdW-DF2": 7.33}, "on the two limits": "They are lower bounds, since a guest's own compounds with the host's elements may form first, which can raise them by several eV.", "B-rich, with C from graphite and P from black P": {"HSE06": 4.75, "r²SCAN+rVV10": 4.88, "rev-vdW-DF2": 4.78}, "N-rich, with C from graphite and P from black P": {"HSE06": 4.75, "r²SCAN+rVV10": 4.88, "rev-vdW-DF2": 4.78}, "notes_on_the_results": {"caution": ["The defect bends or strains the whole cell, so its energies depend on the cell's size, and a substrate would change them."]}}, "energy_to_part_it_into_its_two_neutral_defects_eV": {"HSE06": 1.05, "r²SCAN+rVV10": 1.07, "rev-vdW-DF2": 1.02}, "charge_with_the_Fermi_level_at_mid_gap": {"HSE06": "0", "screened hybrid": "0", "r²SCAN+rVV10": "0", "rev-vdW-DF2": "0"}, "charges_stable_within_the_gap": {"HSE06": [1, 0, -1], "screened hybrid": [1, 0, -1]}, "charge_transition_levels": [{"transition": "(+1/0)", "from_the_vacuum_eV": {"HSE06": -4.09, "screened hybrid": -4.23, "r²SCAN+rVV10": -4.09, "rev-vdW-DF2": -4.19, "r²SCAN+rVV10 with spin–orbit coupling": -4.09}, "above_the_valence_band_eV": {"HSE06": 2.48, "screened hybrid": 3.62, "r²SCAN+rVV10": 1.95, "rev-vdW-DF2": 1.78, "r²SCAN+rVV10 with spin–orbit coupling": 1.95}, "below_the_conduction_band_eV": {"HSE06": 3.19, "screened hybrid": 4.1, "r²SCAN+rVV10": 3.26, "rev-vdW-DF2": 2.58, "r²SCAN+rVV10 with spin–orbit coupling": 3.26}}, {"transition": "(0/-1)", "from_the_vacuum_eV": {"HSE06": -1.01, "screened hybrid": -0.91, "r²SCAN+rVV10": -1.04, "rev-vdW-DF2": -1.54, "r²SCAN+rVV10 with spin–orbit coupling": -1.04}, "above_the_valence_band_eV": {"HSE06": 5.56, "screened hybrid": 6.94, "r²SCAN+rVV10": 5.0, "rev-vdW-DF2": 4.43, "r²SCAN+rVV10 with spin–orbit coupling": 5.0}, "below_the_conduction_band_eV": {"HSE06": 0.11, "screened hybrid": 0.78, "r²SCAN+rVV10": 0.2, "rev-vdW-DF2": -0.07, "r²SCAN+rVV10 with spin–orbit coupling": 0.2}}], "agreement_of_the_methods": "HSE06, r²SCAN+rVV10 and rev-vdW-DF2 agree on the sign of the formation energy from the elements, and span 0.24 eV, or 3% of the largest. HSE06, screened hybrid, r²SCAN+rVV10 and rev-vdW-DF2 agree on its charge at mid-gap. From the vacuum, the 4 functionals' (+1/0) levels span 0.14 eV, or 2% of HSE06's gap. From the vacuum, the 4 functionals' (0/-1) levels span 0.63 eV, or 11% of HSE06's gap.", "states": [{"charge": 1, "method": "HSE06", "net_spin_μB": 0, "structure": "One C lies 0.33 Å along the normal and 0.17 Å sideways from a site of B, with 2 N at 1.35 Å and 1 P at 1.78 Å. One P lies 1.13 Å along the normal and 0.09 Å sideways from a site of N, with 1 C at 1.78 Å and 2 B at 1.88 Å. The two sites are 1.44 Å apart. The sheet bends by 0.6 Å across the cell. The C and the P are 1.78 Å apart.", "Bader_charges_e": ["C +0.52", "P +0.00"], "one_electron_levels_in_the_gap_eV": {"HSE06": ["3.29: empty, 38% on C, 26% on N, 24% on B, 13% on P", "4.65: empty, 58% on B, 18% on N, 16% on P, 7% on C", "5.42: empty, 74% on B, 22% on N", "5.56: empty, 68% on B, 24% on N, 6% on P", "5.64: empty, 47% on B, 46% on N"], "r²SCAN+rVV10 with spin–orbit coupling": ["2.46 (×2): empty", "3.88 (×2): empty", "4.65 (×2): empty", "4.81 (×2): empty", "4.96 (×2): empty", "5.15 (×4): empty", "5.18 (×2): empty"]}, "charge_correction_eV": 0.88, "nearest_atoms": ["C 0.00 -1.04 0.72", "P 0.00 0.48 1.65", "N 1.19 -1.63 0.45", "N -1.19 -1.63 0.45", "B 1.39 1.36 0.75", "B -1.40 1.36 0.75", "B 1.24 -3.09 0.22", "B -1.24 -3.09 0.21", "B 2.50 -0.86 0.40", "B -2.50 -0.86 0.40", "N 2.53 0.57 0.41", "N -2.53 0.57 0.42", "N 1.27 2.76 0.52", "N -1.27 2.76 0.53", "N 0.00 -3.78 0.15", "B 0.00 3.47 0.48"]}, {"charge": 0, "method": "HSE06", "net_spin_μB": 1, "structure": "One C lies 0.28 Å along the normal and 0.10 Å sideways from a site of B, with 2 N at 1.41 Å and 1 P at 1.79 Å. One P lies 1.22 Å along the normal and 0.11 Å sideways from a site of N, with 1 C at 1.79 Å and 2 B at 1.89 Å. The two sites are 1.44 Å apart. The sheet bends by 0.7 Å across the cell. The C and the P are 1.80 Å apart.", "largest_moments_μB": ["C 0.47", "P 0.15", "N 0.07", "N 0.07"], "Bader_charges_e": ["C +0.19", "P +0.19"], "one_electron_levels_in_the_gap_eV": {"HSE06": ["3.06: up, filled, 40% on C, 24% on N, 20% on B, 16% on P", "5.48: up, empty, 64% on B, 18% on N, 12% on P, 6% on C", "5.14: down, empty, 45% on B, 23% on C, 16% on N, 16% on P"], "r²SCAN+rVV10 with spin–orbit coupling": ["2.88: filled", "4.42: empty", "4.68: empty", "4.98: empty"]}, "nearest_atoms": ["C 0.00 -0.99 0.73", "P 0.00 0.44 1.82", "N 1.22 -1.64 0.48", "N -1.22 -1.64 0.48", "B -1.37 1.33 0.87", "B 1.37 1.33 0.87", "B 1.24 -3.07 0.31", "B -1.24 -3.07 0.31", "B 2.48 -0.89 0.42", "B -2.47 -0.89 0.42", "N 2.52 0.56 0.48", "N -2.51 0.56 0.48", "N -1.27 2.74 0.62", "N 1.27 2.74 0.62", "N 0.00 -3.79 0.28", "B 0.00 3.45 0.58"]}, {"charge": -1, "method": "HSE06", "net_spin_μB": 0, "structure": "One C lies 0.07 Å sideways from a site of B, with 2 N at 1.45 Å and 1 P at 1.85 Å. One P lies 1.33 Å along the normal and 0.19 Å sideways from a site of N, with 1 C at 1.85 Å and 2 B at 1.91 Å. The two sites are 1.44 Å apart. The sheet bends by 0.5 Å across the cell. The C and the P are 1.84 Å apart.", "Bader_charges_e": ["C +0.00", "P +0.10"], "one_electron_levels_in_the_gap_eV": {"HSE06": ["0.15: filled, 79% on N, 11% on B, 7% on P", "0.33: filled, 86% on N, 13% on B", "0.68: filled, 37% on N, 34% on B, 28% on P", "0.98: filled, 37% on N, 32% on P, 24% on B, 7% on C", "4.46: filled, 40% on C, 24% on B, 19% on P, 17% on N"], "r²SCAN+rVV10 with spin–orbit coupling": ["0.14 (×2): filled", "0.33 (×2): filled", "0.65 (×2): filled", "0.95 (×2): filled", "4.18 (×2): filled"]}, "charge_correction_eV": 0.96, "nearest_atoms": ["C 0.00 -0.85 0.40", "P 0.00 0.33 1.81", "N 1.22 -1.62 0.31", "N -1.22 -1.63 0.32", "B -1.32 1.25 0.77", "B 1.32 1.25 0.77", "B 1.24 -3.05 0.21", "B -1.24 -3.05 0.22", "B 2.47 -0.92 0.32", "B -2.47 -0.92 0.32", "N 2.51 0.52 0.40", "N -2.51 0.52 0.41", "N -1.26 2.68 0.51", "N 1.26 2.68 0.51", "N 0.00 -3.80 0.18", "B 0.00 3.39 0.48"]}], "lowest_neutral_shapes_of_the_search": [{"method": "r²SCAN+rVV10, roughly, in the small cell", "above_the_lowest_eV": 0.0, "net_spin_μB": 1, "structure": "One C lies 0.27 Å along the normal and 0.10 Å sideways from a site of B, with 2 N at 1.41 Å and 1 P at 1.80 Å. One P lies 1.23 Å along the normal and 0.10 Å sideways from a site of N, with 1 C at 1.80 Å and 2 B at 1.89 Å. The two sites are 1.45 Å apart. The sheet bends by 0.4 Å across the cell. The C and the P are 1.79 Å apart."}, {"method": "r²SCAN+rVV10, roughly, in the small cell", "above_the_lowest_eV": 1.95, "net_spin_μB": 1, "structure": "One C lies 0.28 Å along the normal and 0.94 Å sideways from a site of B, with 1 N at 1.44 Å, 1 B at 1.57 Å and 1 P at 1.72 Å. From it, that site's other neighbours are 1 N at 2.64 Å. One P lies 1.24 Å along the normal and 0.73 Å sideways from a site of B, with 1 C at 1.72 Å, 1 N at 1.77 Å and 1 B at 1.99 Å. A site of N is empty, and around it B–B is 3.02 Å, against 2.50 Å in the perfect sheet. The two sites are 1.44 Å apart. The sheet bends by 0.9 Å across the cell. The C and the P are 1.72 Å apart."}], "run_times": ["r²SCAN+rVV10 single point in our DFT code (50 atoms): 9 s on 4 vCPUs (AMD EPYC).", "r²SCAN+rVV10 rough relaxations of the search, up to eight in turn, in our DFT code, 15 runs (50 atoms): 38 to 2,507 s each on 4 vCPUs (AMD EPYC, Intel Xeon).", "relaxations with a learned potential, and not DFT (50 atoms): 33 s on one shared H100.", "relaxations with the learned potential PET-MAD, and not DFT (50 atoms): 479 s on 16 vCPUs (AMD EPYC).", "r²SCAN+rVV10 single point in our DFT code, 5 runs (162 atoms): 25 to 48 s each on 16 vCPUs (AMD EPYC).", "r²SCAN+rVV10 relaxation in our DFT code, 6 runs (162 atoms): 84 to 2,041 s each on 16 vCPUs (AMD EPYC, Intel Xeon).", "HSE06 single point in our DFT code (162 atoms): 16 s on one H200.", "HSE06 relaxation in our DFT code, 4 runs (162 atoms): 16 to 31 s each on one H200.", "HSE06 relaxation in our DFT code (162 atoms): 22 s on one H100.", "HSE06 search for a lower electronic state in our DFT code, 3 runs (162 atoms): 27 to 37 s each on one H200.", "r²SCAN+rVV10 search for a lower electronic state in our DFT code, 3 runs (162 atoms): 74 to 135 s each on 16 vCPUs (AMD EPYC).", "screened hybrid single point in our DFT code (162 atoms): 33 s on one H200.", "screened hybrid single point with a search for a lower electronic state in our DFT code, 3 runs (162 atoms): 46 to 83 s each on one H200.", "rev-vdW-DF2 single point in our DFT code (162 atoms): 27 s on 16 vCPUs (AMD EPYC).", "rev-vdW-DF2 relaxation with a search for a lower electronic state in our DFT code, 3 runs (162 atoms): 69 to 404 s each on 16 vCPUs (AMD EPYC).", "r²SCAN+rVV10 spin–orbit single point in our DFT code (162 atoms): 14 s on one H200.", "r²SCAN+rVV10 spin–orbit single point with a search for a lower electronic state in our DFT code (162 atoms): 11 s on one H100.", "r²SCAN+rVV10 spin–orbit single point with a search for a lower electronic state in our DFT code, 2 runs (162 atoms): 13 to 23 s each on one H200."]}